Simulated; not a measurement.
{"material": "amorphous SiO₂/largely crystalline HfO₂ with an oxide layer of 75% Zr and 25% Ca", "family": "dipole layers between amorphous silica and largely crystalline hafnia", "design": {"dopant": "Zr", "codopant": "Ca", "share": 25}, "added_cations_1e14_per_cm2": {"Ca": 1.81, "Zr": 5.44}, "method": "Learned potentials made this structure. NEP89 quenched the two films, and PET-MAD relaxed them, and then, with every mass set to 25 u, melted the middle of the stack at 5000 K, held it at 3200 K for 4.5 ps, cooled it to 1400 K in 9 ps and then to 100 K, and relaxed it. r²SCAN at 500 eV (PAW, Γ point, dipole correction) then relaxed it for up to 12 steps, towards 0.12 eV/Å. Atoms tagged 0 stayed where the potentials put them, and those tagged 2 moved as one body. The undoped stacks' and crystalline oxides' values were calculated beforehand in the DFT code, with the same PAW files. A threshold shift is the vacuum step of a blank, which is the same stack with a layer of HfO₂, less this stack's.", "check_against_measurements": "This method missed its check: for six elements, differences between mean shifts were 0.32 V off, where 0.25 was allowed and predicting no change gives 0.44. That supports a large change's direction, and not its size. The other quantities are unchecked. No measured shift was compared for Ca. No measured shift was compared for Zr.", "limits": "There is no silicon channel, gate metal or fixed charge, and the layer was put at the interface by hand. The potentials have no explicit long-range electrostatics. PET-MAD's energies favour large dipoles more than r²SCAN's do, so it probably exaggerates differences between layers. The slab's free faces can set its gap. The melt's height is fixed by an assumed volume for each oxide, which the added thickness mostly repeats.", "note": "This is one small glass. Its step scatters from glass to glass by 0.6 to 1.2 V, depending on the layer, so only the mean of many is a prediction. A state's shares are as the DFT code divides it among the atoms, and another division would give other shares.", "zero_of_the_shifts": "The blank only adds HfO₂ to HfO₂, which should shift nothing, yet its vacuum step lies 0.26 ± 0.05 V from that of the stack with no layer, for an unknown cause. So the zero of these shifts is unsure by about that much, and those from the blank were mostly more negative than the measured ones.", "threshold_shift_of_all_cells_V": {"mean": -0.308, "standard_error": 0.065, "cells": 126, "mean_from_the_stack_with_no_layer": -0.053}, "r2SCAN": {"vacuum_step_hafnia_less_silica_eV": -0.987, "slab_gap_eV": 4.101, "highest_filled_state_shares": {"Si": 0.0, "O": 0.95, "Hf": 0.05, "Zr": 0.0, "Ca": 0.0}, "lowest_empty_state_shares": {"Si": 0.01, "O": 0.35, "Hf": 0.22, "Zr": 0.42, "Ca": 0.0}, "threshold_shift_V": -1.095, "largest_force_left_eV_per_angstrom": 0.102, "dopants": {"Ca": {"effective_coordination_number": 5.25, "oxygen_bond_angstrom": 2.32, "share_of_its_oxygens_on_Si": 0.9, "share_of_its_oxygens_on_Hf": 0.1}, "Zr": {"effective_coordination_number": 5.26, "oxygen_bond_angstrom": 2.079, "share_of_its_oxygens_on_Si": 0.34, "share_of_its_oxygens_on_Hf": 0.69}}, "Si_O_Si_bridges": 41, "oxygens_on_one_Si": 15, "O_O_bonds": 0}, "structure_from_the_learned_potentials": {"cell_angstrom": [10.5, 10.5, 29.0], "elements": "Si Si Si O O Si O Si O O O O O Si O Si O Si O O O Si O O Si O O O O O Si Si Si O Si Si O Si O O O O Si O Si O O O O O Si Si O O O Si Si O O O Si O O Si O O O O O O O O Hf O O O Hf O O O O O O O O O O O Hf Hf O O O O Hf O Hf Hf Hf Hf Hf O O O O Hf O Hf O Hf Hf O O O O Hf O O Hf O Hf Hf Hf O O Hf Hf O Hf Hf O O O O Hf O O O O O O O O O O Zr Zr O O O O O O O Zr O Ca Zr O Ca O O Zr Zr O O", "tags": "1000001001111010101000100000111111001100000110100011111111101111011010001222122122122221111112211121212112121222112111222112211122122121112212211111111111111111111111", "positions_angstrom": [[5.215, 4.71, 10.949], [4.351, 6.326, 8.885], [2.448, 8.462, 8.036], [2.838, 4.144, 6.196], [7.627, 9.33, 5.338], [5.653, 1.527, 7.786], [5.232, 0.63, 9.074], [7.677, 0.293, 6.033], [6.146, 0.677, 6.466], [3.336, 5.772, 14.171], [8.486, 1.026, 12.641], [4.326, 6.026, 10.493], [4.609, 9.904, 13.757], [7.079, 5.138, 6.139], [9.878, 0.734, 14.97], [1.261, 4.443, 6.446], [9.398, 4.754, 9.557], [0.442, 7.311, 6.387], [3.914, 9.8, 11.12], [1.574, 8.473, 6.653], [0.241, 3.421, 5.645], [9.214, 2.897, 5.961], [8.509, 5.782, 12.271], [8.537, 1.519, 5.302], [8.112, 7.9, 5.969], [5.745, 7.101, 8.727], [7.882, 7.853, 7.59], [10.353, 6.924, 7.838], [8.008, 6.685, 10.008], [0.249, 1.608, 11.82], [0.915, 7.78, 10.66], [9.174, 1.927, 11.407], [8.709, 8.15, 15.125], [0.855, 6.221, 10.173], [7.291, 6.694, 8.579], [4.309, 4.074, 6.875], [8.201, 2.964, 14.465], [8.511, 1.342, 14.291], [3.362, 9.729, 8.384], [4.557, 2.524, 7.187], [8.149, 4.062, 5.577], [8.451, 0.153, 7.451], [8.473, 1.536, 8.319], [10.099, 8.569, 11.111], [3.837, 0.068, 9.659], [7.405, 5.312, 7.73], [1.556, 8.531, 9.386], [3.285, 7.091, 7.951], [7.002, 2.208, 8.389], [9.685, 7.836, 5.534], [3.868, 0.154, 12.549], [8.339, 4.994, 10.818], [6.757, 4.642, 10.532], [5.012, 4.525, 12.513], [8.816, 3.478, 11.618], [1.495, 2.141, 12.737], [3.622, 2.416, 11.038], [8.929, 1.339, 9.906], [1.509, 8.733, 14.808], [4.376, 4.826, 8.309], [4.776, 5.064, 14.002], [8.414, 6.528, 15.058], [4.571, 3.4, 10.265], [0.112, 5.585, 8.87], [0.984, 4.418, 8.066], [2.926, 1.376, 9.991], [4.531, 1.574, 12.121], [9.368, 2.627, 7.559], [1.912, 1.319, 16.37], [7.318, 6.586, 5.404], [1.026, 5.926, 5.808], [5.529, 4.662, 5.949], [9.094, 1.147, 18.508], [3.701, 6.411, 21.875], [6.189, 1.165, 23.634], [3.702, 9.911, 21.877], [6.405, 2.906, 19.508], [6.231, 6.412, 21.678], [0.984, 6.407, 21.699], [7.567, 1.219, 19.894], [6.188, 4.662, 23.632], [3.389, 1.157, 23.695], [4.992, 1.111, 19.788], [8.628, 8.159, 23.698], [0.943, 4.658, 23.655], [6.188, 8.168, 23.628], [8.958, 2.904, 21.883], [7.974, 9.956, 18.137], [6.505, 9.923, 19.569], [3.997, 8.14, 18.032], [5.162, 6.208, 17.889], [5.094, 4.64, 20.023], [7.573, 4.628, 19.374], [6.23, 9.918, 21.674], [2.24, 6.408, 23.278], [7.747, 2.555, 17.7], [0.951, 6.306, 19.575], [8.84, 4.729, 17.672], [10.076, 1.156, 22.178], [9.119, 4.913, 14.072], [7.481, 9.909, 23.262], [4.84, 1.201, 16.152], [0.985, 9.909, 21.697], [0.348, 5.797, 13.804], [10.283, 1.406, 20.075], [2.24, 2.907, 23.278], [7.179, 8.557, 15.632], [10.073, 4.656, 22.18], [10.439, 10.148, 18.002], [7.481, 6.409, 23.265], [2.24, 9.908, 23.279], [8.958, 9.907, 21.881], [2.589, 6.802, 18.447], [10.375, 2.874, 17.902], [6.233, 2.907, 21.675], [1.012, 2.996, 19.659], [10.374, 8.014, 19.98], [10.158, 6.289, 18.031], [7.481, 2.905, 23.264], [3.388, 8.158, 23.694], [4.82, 4.661, 22.159], [6.4, 6.63, 16.147], [6.492, 6.39, 19.554], [0.985, 2.902, 21.696], [3.704, 2.91, 21.879], [9.177, 8.258, 18.383], [3.839, 1.033, 17.915], [9.899, 4.373, 15.928], [4.818, 8.162, 22.156], [4.821, 1.161, 22.158], [7.156, 4.681, 16.419], [0.944, 8.16, 23.655], [8.627, 4.655, 23.696], [5.01, 8.134, 19.852], [10.074, 8.159, 22.18], [10.268, 4.622, 20.029], [2.707, 2.425, 18.771], [2.748, 9.72, 17.611], [0.945, 1.16, 23.655], [8.631, 1.155, 23.697], [2.28, 4.683, 19.803], [8.958, 6.408, 21.886], [3.387, 4.66, 23.693], [5.317, 9.879, 17.862], [1.033, 2.901, 14.054], [3.647, 4.618, 18.368], [0.964, 10.043, 16.321], [9.745, 8.484, 16.304], [1.843, 7.826, 12.026], [5.014, 3.801, 14.989], [2.424, 3.124, 11.86], [8.991, 8.75, 13.694], [2.302, 0.661, 12.965], [5.132, 3.064, 17.862], [1.856, 6.996, 13.824], [7.737, 6.742, 17.793], [0.26, 9.835, 12.894], [5.567, 9.899, 15.548], [2.451, 4.348, 16.771], [8.124, 7.984, 11.796], [7.135, 0.823, 15.063], [5.903, 6.178, 14.292], [1.084, 3.161, 16.084], [6.371, 2.78, 16.004], [7.594, 8.132, 19.836], [4.746, 8.04, 16.135]]}, "structure_after_r2SCAN": {"cell_angstrom": [10.5, 10.5, 29.0], "elements": "Si Si Si O O Si O Si O O O O O Si O Si O Si O O O Si O O Si O O O O O Si Si Si O Si Si O Si O O O O Si O Si O O O O O Si Si O O O Si Si O O O Si O O Si O O O O O O O O Hf O O O Hf O O O O O O O O O O O Hf Hf O O O O Hf O Hf Hf Hf Hf Hf O O O O Hf O Hf O Hf Hf O O O O Hf O O Hf O Hf Hf Hf O O Hf Hf O Hf Hf O O O O Hf O O O O O O O O O O Zr Zr O O O O O O O Zr O Ca Zr O Ca O O Zr Zr O O", "tags": "1000001001111010101000100000111111001100000110100011111111101111011010001222122122122221111112211121212112121222112111222112211122122121112212211111111111111111111111", "positions_angstrom": [[5.206, 4.642, 10.884], [4.351, 6.326, 8.885], [2.448, 8.462, 8.036], [2.838, 4.144, 6.196], [7.627, 9.33, 5.338], [5.653, 1.527, 7.786], [5.239, 0.623, 9.072], [7.677, 0.293, 6.033], [6.146, 0.677, 6.466], [3.211, 5.702, 13.971], [8.442, 1.002, 12.591], [4.331, 5.99, 10.485], [4.513, 9.839, 13.707], [7.079, 5.138, 6.139], [9.763, 0.72, 14.94], [1.261, 4.443, 6.446], [9.401, 4.733, 9.556], [0.442, 7.311, 6.387], [3.912, 9.768, 11.088], [1.574, 8.473, 6.653], [0.241, 3.421, 5.645], [9.214, 2.897, 5.961], [8.42, 5.796, 12.224], [8.537, 1.519, 5.302], [8.112, 7.9, 5.969], [5.745, 7.101, 8.727], [7.882, 7.853, 7.59], [10.353, 6.924, 7.838], [8.01, 6.65, 9.989], [0.218, 1.568, 11.74], [0.829, 7.807, 10.612], [9.146, 1.923, 11.393], [8.583, 8.071, 15.011], [0.827, 6.234, 10.168], [7.291, 6.694, 8.579], [4.309, 4.074, 6.875], [8.064, 2.91, 14.402], [8.397, 1.302, 14.242], [3.362, 9.729, 8.384], [4.557, 2.524, 7.187], [8.149, 4.062, 5.577], [8.451, 0.153, 7.451], [8.473, 1.536, 8.319], [9.99, 8.584, 11.004], [3.84, 0.062, 9.647], [7.405, 5.312, 7.73], [1.532, 8.539, 9.364], [3.285, 7.091, 7.951], [7.002, 2.208, 8.389], [9.685, 7.836, 5.534], [3.807, 0.123, 12.513], [8.314, 4.99, 10.786], [6.749, 4.587, 10.472], [4.982, 4.388, 12.432], [8.822, 3.485, 11.643], [1.444, 2.116, 12.667], [3.599, 2.394, 11.018], [8.902, 1.347, 9.896], [1.367, 8.701, 14.739], [4.376, 4.826, 8.309], [4.652, 4.994, 13.878], [8.292, 6.456, 14.948], [4.548, 3.341, 10.194], [0.104, 5.578, 8.868], [0.984, 4.418, 8.066], [2.904, 1.347, 9.975], [4.493, 1.539, 12.1], [9.368, 2.627, 7.559], [1.795, 1.262, 16.275], [7.318, 6.586, 5.404], [1.026, 5.926, 5.808], [5.529, 4.662, 5.949], [8.874, 1.086, 18.365], [3.449, 6.35, 21.711], [5.936, 1.103, 23.47], [3.449, 9.849, 21.712], [6.177, 2.844, 19.357], [5.978, 6.35, 21.513], [0.731, 6.346, 21.534], [7.339, 1.155, 19.749], [5.935, 4.601, 23.467], [3.136, 1.096, 23.531], [4.757, 1.057, 19.627], [8.376, 8.098, 23.533], [0.69, 4.596, 23.49], [5.936, 8.106, 23.463], [8.705, 2.843, 21.718], [7.747, 9.9, 17.981], [6.278, 9.873, 19.42], [3.796, 8.072, 17.874], [4.97, 6.145, 17.736], [4.859, 4.585, 19.87], [7.342, 4.57, 19.23], [5.978, 9.857, 21.509], [1.988, 6.347, 23.114], [7.53, 2.494, 17.575], [0.742, 6.251, 19.418], [8.663, 4.697, 17.565], [9.823, 1.094, 22.013], [9.024, 4.844, 13.969], [7.229, 9.848, 23.098], [4.697, 1.155, 16.012], [0.732, 9.848, 21.532], [0.242, 5.762, 13.716], [10.05, 1.351, 19.924], [1.987, 2.845, 23.113], [7.05, 8.475, 15.498], [9.82, 4.594, 22.016], [10.23, 10.085, 17.901], [7.228, 6.347, 23.1], [1.987, 9.847, 23.114], [8.705, 9.846, 21.716], [2.391, 6.742, 18.298], [10.18, 2.772, 17.749], [5.98, 2.846, 21.51], [0.796, 2.933, 19.507], [10.15, 7.95, 19.834], [9.982, 6.252, 17.864], [7.228, 2.844, 23.099], [3.136, 8.097, 23.53], [4.567, 4.599, 21.994], [6.246, 6.561, 16.008], [6.276, 6.332, 19.407], [0.733, 2.841, 21.531], [3.451, 2.848, 21.714], [8.962, 8.215, 18.254], [3.616, 1.0, 17.734], [9.756, 4.33, 15.832], [4.566, 8.101, 21.992], [4.568, 1.099, 21.993], [7.001, 4.628, 16.293], [0.692, 8.098, 23.49], [8.374, 4.594, 23.531], [4.778, 8.074, 19.695], [9.821, 8.097, 22.016], [10.03, 4.56, 19.83], [2.5, 2.386, 18.625], [2.546, 9.653, 17.491], [0.692, 1.099, 23.49], [8.378, 1.094, 23.532], [2.045, 4.627, 19.647], [8.706, 6.346, 21.721], [3.135, 4.598, 23.528], [5.103, 9.825, 17.707], [0.89, 2.866, 13.953], [3.44, 4.57, 18.226], [0.797, 9.988, 16.245], [9.597, 8.42, 16.2], [1.706, 7.901, 12.005], [4.837, 3.762, 14.902], [2.392, 3.108, 11.822], [8.911, 8.708, 13.606], [2.244, 0.642, 12.909], [4.922, 3.02, 17.717], [1.736, 6.964, 13.762], [7.554, 6.678, 17.674], [0.183, 9.8, 12.822], [5.463, 9.839, 15.499], [2.27, 4.319, 16.61], [8.012, 8.007, 11.725], [7.023, 0.76, 14.979], [5.769, 6.117, 14.158], [0.916, 3.093, 15.985], [6.209, 2.73, 15.885], [7.366, 8.085, 19.689], [4.595, 7.979, 15.998]]}, "run_times": ["melt and quench of 2 cells with the learned potential PET-MAD, 64 runs (166 atoms): 1,982 to 6,646 s each on 4 vCPUs (AMD EPYC, Intel Xeon).", "r²SCAN relaxation, 126 runs (166 atoms): 110 to 870 s each on 16 vCPUs (AMD EPYC, Intel Xeon).", "HSE06 single point, 4 runs (166 atoms): 451 to 991 s each on 16 vCPUs (AMD EPYC, Intel Xeon)."]}